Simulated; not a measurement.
{"material": "amorphous SiO₂/largely crystalline HfO₂ with an oxide layer of 50% La and 50% Ra", "family": "dipole layers between amorphous silica and largely crystalline hafnia", "design": {"dopant": "La", "codopant": "Ra", "share": 50}, "added_cations_1e14_per_cm2": {"La": 3.63, "Ra": 3.63}, "method": "Learned potentials made this structure. NEP89 quenched the two films, and PET-MAD relaxed them, and then, with every mass set to 25 u, melted the middle of the stack at 5000 K, held it at 3200 K for 4.5 ps, cooled it to 1400 K in 9 ps and then to 100 K, and relaxed it. r²SCAN at 500 eV (PAW, Γ point, dipole correction) then relaxed it for up to 12 steps, towards 0.12 eV/Å. Atoms tagged 0 stayed where the potentials put them, and those tagged 2 moved as one body. The undoped stacks' and crystalline oxides' values were calculated beforehand in the DFT code, with the same PAW files. A threshold shift is the vacuum step of a blank, which is the same stack with a layer of HfO₂, less this stack's.", "check_against_measurements": "This method missed its check: for six elements, differences between mean shifts were 0.32 V off, where 0.25 was allowed and predicting no change gives 0.44. That supports a large change's direction, and not its size. The other quantities are unchecked. No measured shift was compared for Ra.", "limits": "There is no silicon channel, gate metal or fixed charge, and the layer was put at the interface by hand. The potentials have no explicit long-range electrostatics. PET-MAD's energies favour large dipoles more than r²SCAN's do, so it probably exaggerates differences between layers. The slab's free faces can set its gap. The melt's height is fixed by an assumed volume for each oxide, which the added thickness mostly repeats.", "note": "This is one small glass. Its step scatters from glass to glass by 0.6 to 1.2 V, depending on the layer, so only the mean of many is a prediction. A state's shares are as the DFT code divides it among the atoms, and another division would give other shares.", "zero_of_the_shifts": "The blank only adds HfO₂ to HfO₂, which should shift nothing, yet its vacuum step lies 0.26 ± 0.05 V from that of the stack with no layer, for an unknown cause. So the zero of these shifts is unsure by about that much, and those from the blank were mostly more negative than the measured ones.", "threshold_shift_of_all_cells_V": {"mean": -1.103, "standard_error": 0.084, "cells": 127, "mean_from_the_stack_with_no_layer": -0.842}, "r2SCAN": {"vacuum_step_hafnia_less_silica_eV": -0.828, "slab_gap_eV": 3.651, "highest_filled_state_shares": {"Si": 0.0, "O": 0.93, "Hf": 0.02, "Ra": 0.01, "La": 0.04}, "lowest_empty_state_shares": {"Si": 0.0, "O": 0.42, "Hf": 0.58, "Ra": 0.0, "La": 0.0}, "threshold_shift_V": -1.005, "largest_force_left_eV_per_angstrom": 0.072, "dopants": {"La": {"effective_coordination_number": 4.5, "oxygen_bond_angstrom": 2.386, "share_of_its_oxygens_on_Si": 0.47, "share_of_its_oxygens_on_Hf": 0.65}, "Ra": {"effective_coordination_number": 6.7, "oxygen_bond_angstrom": 2.852, "share_of_its_oxygens_on_Si": 0.36, "share_of_its_oxygens_on_Hf": 0.68}}, "Si_O_Si_bridges": 42, "oxygens_on_one_Si": 12, "O_O_bonds": 0}, "structure_from_the_learned_potentials": {"cell_angstrom": [10.5, 10.5, 30.0], "elements": "Si O O O O Si O Si O O O O O O O O Si O O O O Si Si O Si Si Si Si O O O O O O O O O Si O O O Si Si O O O Si O Si Si Si Si O O Si O O O O O O O Si Si O O Si Si O Si O O Hf O O O Hf O O Hf O Hf Hf Hf O O O Hf Hf Hf O O O O O O O O O O O Hf O Hf Hf O O O Hf Hf O Hf O Hf O O O O O Hf Hf O O O O O Hf O O O O Hf Hf O Hf O O O O O O O Hf Hf O Ra O O O O La O La La O O La O Ra O Ra Ra", "tags": "111110011001101000000000011101110111111111001001100110110110101100000001212111111121211212121212122122221121111111212222212221112212211122221222111111111111111111", "positions_angstrom": [[1.221, 10.253, 11.512], [7.881, 3.266, 9.605], [3.462, 9.736, 14.163], [1.952, 9.097, 12.352], [4.047, 0.006, 10.517], [8.188, 0.898, 6.872], [1.486, 5.811, 5.223], [4.765, 1.015, 11.644], [0.723, 5.523, 12.259], [5.612, 6.841, 7.219], [10.018, 4.666, 8.482], [10.081, 3.165, 11.875], [1.533, 1.309, 11.864], [2.063, 1.444, 7.843], [7.942, 9.509, 12.894], [3.98, 1.221, 5.894], [5.26, 0.381, 6.465], [0.76, 6.857, 7.538], [5.217, 0.581, 8.065], [10.128, 4.132, 5.976], [8.543, 2.496, 7.198], [6.962, 6.324, 8.018], [1.515, 7.2, 6.132], [6.756, 0.891, 6.06], [4.861, 9.972, 9.174], [1.968, 5.284, 11.209], [0.843, 2.537, 11.035], [7.23, 2.336, 10.784], [9.312, 0.175, 5.897], [4.419, 8.041, 16.049], [6.992, 3.747, 11.7], [3.321, 5.92, 11.763], [3.102, 7.544, 6.346], [10.206, 10.209, 12.128], [5.745, 6.617, 14.232], [4.012, 2.011, 12.634], [6.246, 9.374, 9.791], [5.685, 7.066, 15.802], [1.399, 10.081, 9.936], [0.267, 1.849, 9.638], [6.699, 5.628, 9.504], [6.868, 0.034, 13.686], [1.259, 4.335, 5.936], [4.125, 8.691, 8.48], [1.55, 5.914, 9.771], [7.865, 5.227, 7.152], [2.407, 1.551, 6.212], [8.745, 9.108, 10.358], [9.792, 4.75, 12.35], [0.943, 5.465, 8.359], [9.067, 4.085, 7.231], [7.708, 9.148, 9.127], [5.667, 0.0, 12.549], [0.387, 9.993, 7.762], [8.697, 10.11, 11.601], [5.74, 1.808, 10.593], [1.448, 0.438, 5.516], [8.172, 1.086, 11.16], [7.112, 7.398, 16.488], [7.754, 7.709, 8.451], [1.97, 3.668, 10.875], [8.077, 10.421, 8.217], [7.634, 4.679, 10.434], [2.024, 8.983, 14.048], [0.643, 8.482, 5.579], [5.111, 9.277, 6.14], [0.287, 9.986, 6.139], [4.492, 8.036, 7.024], [2.027, 2.975, 5.479], [0.948, 0.635, 8.763], [1.867, 4.512, 7.439], [10.126, 1.345, 16.606], [8.529, 9.633, 23.239], [7.825, 7.874, 19.271], [4.648, 9.626, 24.725], [0.572, 6.44, 16.851], [1.669, 1.132, 20.635], [7.868, 2.751, 21.168], [8.576, 5.6, 18.047], [10.032, 6.878, 18.458], [8.02, 9.607, 21.192], [6.587, 8.024, 20.895], [0.694, 0.872, 24.336], [6.69, 6.341, 18.317], [7.414, 0.884, 22.956], [10.363, 8.271, 20.08], [9.719, 8.796, 17.596], [5.946, 0.879, 24.349], [3.199, 2.303, 14.548], [3.286, 6.117, 23.245], [5.461, 9.799, 20.684], [1.839, 9.619, 24.763], [0.681, 5.894, 19.847], [4.648, 6.121, 24.726], [3.652, 4.017, 15.352], [1.841, 6.116, 24.764], [5.17, 1.617, 15.296], [7.094, 6.133, 24.777], [1.844, 2.618, 24.762], [2.93, 6.121, 21.164], [4.698, 4.377, 22.761], [0.696, 7.87, 24.34], [4.694, 0.874, 22.764], [0.696, 4.369, 24.339], [4.638, 10.235, 15.804], [7.665, 0.727, 19.144], [4.651, 2.629, 24.718], [4.85, 10.193, 17.768], [1.661, 7.699, 20.686], [4.015, 9.343, 19.326], [5.265, 7.538, 19.388], [6.689, 0.932, 20.856], [7.057, 6.08, 21.183], [2.056, 4.404, 20.285], [9.941, 0.884, 22.752], [1.321, 2.716, 14.28], [9.946, 7.878, 22.756], [4.699, 7.869, 22.767], [9.899, 9.633, 24.71], [5.945, 4.379, 24.351], [8.532, 6.133, 23.245], [2.787, 0.648, 19.087], [7.416, 7.881, 22.959], [7.094, 2.63, 24.771], [7.091, 9.63, 24.768], [2.646, 9.544, 21.111], [6.335, 4.122, 21.046], [2.821, 4.476, 18.512], [2.168, 0.869, 22.948], [9.9, 6.127, 24.718], [2.952, 2.67, 21.165], [8.53, 2.634, 23.24], [3.284, 9.62, 23.246], [2.326, 7.415, 14.271], [9.014, 9.664, 19.313], [2.458, 8.112, 18.883], [9.943, 4.381, 22.755], [2.172, 7.868, 22.955], [7.416, 4.386, 22.96], [2.168, 4.369, 22.95], [0.728, 2.879, 20.077], [9.902, 2.629, 24.712], [5.947, 7.876, 24.354], [3.284, 2.621, 23.241], [6.299, 4.519, 19.115], [9.349, 7.418, 14.945], [2.849, 0.955, 16.08], [5.34, 5.756, 16.793], [0.763, 9.629, 14.799], [0.086, 0.394, 19.497], [4.269, 7.64, 12.797], [8.874, 5.426, 11.126], [1.151, 10.348, 17.297], [2.81, 5.917, 16.528], [7.653, 1.415, 13.91], [6.39, 9.651, 14.925], [10.104, 1.44, 14.386], [5.445, 2.39, 20.461], [6.491, 3.859, 14.405], [9.055, 4.846, 13.753], [4.528, 2.577, 17.964], [9.186, 2.93, 18.557]]}, "structure_after_r2SCAN": {"cell_angstrom": [10.5, 10.5, 30.0], "elements": "Si O O O O Si O Si O O O O O O O O Si O O O O Si Si O Si Si Si Si O O O O O O O O O Si O O O Si Si O O O Si O Si Si Si Si O O Si O O O O O O O Si Si O O Si Si O Si O O Hf O O O Hf O O Hf O Hf Hf Hf O O O Hf Hf Hf O O O O O O O O O O O Hf O Hf Hf O O O Hf Hf O Hf O Hf O O O O O Hf Hf O O O O O Hf O O O O Hf Hf O Hf O O O O O O O Hf Hf O Ra O O O O La O La La O O La O Ra O Ra Ra", "tags": "111110011001101000000000011101110111111111001001100110110110101100000001212111111121211212121212122122221121111111212222212221112212211122221222111111111111111111", "positions_angstrom": [[1.254, 10.267, 11.491], [7.883, 3.255, 9.585], [3.417, 9.65, 14.215], [1.919, 9.098, 12.356], [4.045, 0.02, 10.496], [8.188, 0.898, 6.872], [1.486, 5.811, 5.223], [4.784, 0.989, 11.642], [0.724, 5.51, 12.241], [5.612, 6.841, 7.219], [10.018, 4.666, 8.482], [10.128, 3.127, 11.859], [1.649, 1.309, 11.794], [2.063, 1.444, 7.843], [7.989, 9.44, 12.846], [3.98, 1.221, 5.894], [5.26, 0.381, 6.465], [0.76, 6.857, 7.538], [5.217, 0.581, 8.065], [10.128, 4.132, 5.976], [8.543, 2.496, 7.198], [6.962, 6.324, 8.018], [1.515, 7.2, 6.132], [6.756, 0.891, 6.06], [4.861, 9.972, 9.174], [1.986, 5.296, 11.214], [0.901, 2.534, 11.021], [7.219, 2.327, 10.764], [9.312, 0.175, 5.897], [4.478, 7.788, 15.841], [6.988, 3.728, 11.684], [3.324, 5.922, 11.804], [3.102, 7.544, 6.346], [10.23, 10.325, 12.081], [6.036, 6.431, 14.283], [4.086, 1.978, 12.68], [6.255, 9.379, 9.769], [5.84, 6.893, 15.835], [1.409, 10.063, 9.912], [0.287, 1.853, 9.63], [6.722, 5.616, 9.496], [6.89, -0.078, 13.646], [1.259, 4.335, 5.936], [4.125, 8.691, 8.48], [1.572, 5.914, 9.758], [7.865, 5.227, 7.152], [2.407, 1.551, 6.212], [8.786, 9.118, 10.335], [9.821, 4.696, 12.354], [0.943, 5.465, 8.359], [9.067, 4.085, 7.231], [7.72, 9.147, 9.133], [5.691, -0.05, 12.511], [0.387, 9.993, 7.762], [8.726, 10.118, 11.584], [5.731, 1.802, 10.577], [1.448, 0.438, 5.516], [8.148, 1.074, 11.142], [7.165, 7.393, 16.606], [7.754, 7.709, 8.451], [2.003, 3.684, 10.845], [8.077, 10.421, 8.217], [7.641, 4.657, 10.438], [1.943, 8.973, 14.039], [0.643, 8.482, 5.579], [5.111, 9.277, 6.14], [0.287, 9.986, 6.139], [4.492, 8.036, 7.024], [2.027, 2.975, 5.479], [0.948, 0.635, 8.763], [1.867, 4.512, 7.439], [10.194, 1.36, 16.619], [8.63, 9.535, 23.323], [7.984, 7.759, 19.365], [4.749, 9.528, 24.809], [0.712, 6.392, 16.965], [1.776, 1.05, 20.696], [7.992, 2.644, 21.252], [8.712, 5.545, 18.063], [10.146, 6.819, 18.546], [8.145, 9.524, 21.275], [6.721, 7.924, 20.951], [0.796, 0.773, 24.42], [6.834, 6.243, 18.376], [7.515, 0.786, 23.04], [10.505, 8.218, 20.163], [9.827, 8.743, 17.679], [6.047, 0.781, 24.434], [3.256, 2.242, 14.598], [3.387, 6.019, 23.329], [5.578, 9.7, 20.746], [1.94, 9.521, 24.848], [0.766, 5.804, 19.942], [4.75, 6.022, 24.811], [3.708, 3.942, 15.429], [1.942, 6.018, 24.848], [5.228, 1.46, 15.31], [7.195, 6.034, 24.862], [1.945, 2.52, 24.847], [3.026, 6.013, 21.264], [4.8, 4.278, 22.846], [0.798, 7.771, 24.425], [4.796, 0.776, 22.848], [0.797, 4.271, 24.424], [4.67, 10.124, 15.792], [7.738, 0.616, 19.205], [4.753, 2.53, 24.803], [4.873, 9.973, 17.746], [1.777, 7.597, 20.769], [4.113, 9.249, 19.396], [5.411, 7.429, 19.464], [6.81, 0.836, 20.926], [7.187, 5.979, 21.275], [2.137, 4.307, 20.378], [10.042, 0.785, 22.836], [1.404, 2.642, 14.225], [10.047, 7.78, 22.841], [4.8, 7.77, 22.851], [10.0, 9.534, 24.794], [6.046, 4.281, 24.436], [8.633, 6.034, 23.329], [2.894, 0.546, 19.161], [7.518, 7.782, 23.043], [7.196, 2.532, 24.856], [7.192, 9.532, 24.853], [2.766, 9.438, 21.2], [6.471, 4.01, 21.099], [2.936, 4.388, 18.626], [2.269, 0.771, 23.032], [10.001, 6.029, 24.802], [3.049, 2.576, 21.251], [8.631, 2.535, 23.325], [3.386, 9.522, 23.33], [2.149, 7.404, 14.326], [9.135, 9.596, 19.389], [2.606, 7.968, 18.976], [10.044, 4.283, 22.84], [2.273, 7.77, 23.039], [7.517, 4.288, 23.045], [2.269, 4.27, 23.034], [0.83, 2.789, 20.173], [10.003, 2.531, 24.796], [6.048, 7.778, 24.438], [3.385, 2.522, 23.326], [6.485, 4.394, 19.176], [9.433, 7.308, 15.027], [2.906, 0.897, 16.115], [5.508, 5.607, 16.846], [0.712, 9.676, 14.787], [0.178, 0.347, 19.55], [4.285, 7.48, 13.15], [8.884, 5.382, 11.142], [1.188, 10.37, 17.31], [2.892, 5.807, 16.694], [7.686, 1.286, 13.914], [6.362, 9.495, 14.836], [10.109, 1.464, 14.392], [5.556, 2.29, 20.564], [6.518, 3.714, 14.403], [9.122, 4.735, 13.772], [4.662, 2.47, 18.01], [9.268, 2.879, 18.652]]}, "run_times": ["melt and quench of 2 cells with the learned potential PET-MAD, 64 runs (162 atoms): 2,928 to 5,736 s each on 4 vCPUs (AMD EPYC, Intel Xeon).", "r²SCAN relaxation, 128 runs (162 atoms): 255 to 2,929 s each on 16 vCPUs (AMD EPYC, Intel Xeon).", "HSE06 single point, 4 runs (162 atoms): 498 to 577 s each on 16 vCPUs (AMD EPYC)."]}